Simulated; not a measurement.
{"material": "amorphous Sc₂O₃", "defect": "Cl in place of O", "method": "These results are calculated by density functional theory, in the hybrid HSE06 unless a key names another functional. The film is modelled by 6 periodic cells, with no surface, which were chosen from 11 for a low energy and a wide gap. First the learned potential PET-MAD-S 1.6 quenched them from the melt at about 300 K/ps, with springs to keep hot anions from pairing. r²SCAN then aged each by keeping whichever of over 100 local disturbances lowered it, and r²SCAN+rVV10 relaxed it to zero stress. Plain r²SCAN then relaxed its atoms once more. Each site is a random O atom of a cell. The film only relaxes about the defect, and isn't melted or annealed with it, so an impurity that was there during growth may be bonded otherwise. Our plane-wave PAW DFT code relaxed each charge at fixed volume and spin, first in r²SCAN (500 eV) from distorted starts and from the neighbouring charges' structures, and then in HSE06 (450 eV) from the best of those, at Γ. Spin–orbit coupling and zero-point motion are left out. Charged cells have Kumagai and Oba's correction, and vertical levels that of Gake et al., both in our own code, with the film's dielectric constants from perturbation theory in r²SCAN, at Γ in one to three of its cells. A carrier that is trapped away from the defect gets a point charge of its own, even in a neutral cell. With a distant carrier the correction is rough, and can be off by more than the error stated below.", "known_error": "In our tests, mostly on vacancies, H and main-group guests in oxides and nitrides, a site's thermodynamic level in HSE06 moved by 0.05 eV in VASP at the same structures (root mean square), by 0.2 in a cell four times as large, and by 0.2 with 60% more starts, which moved a mean of six sites by 0.1. Most hardly moved, and a few by 1 eV or more. Those starts moved HSE06's vertical levels by 0.4 eV, and formation energies in both HSE06 and r²SCAN by 0.2, apart from two sites in Si₃N₄. Where we compared them, HSE06's gaps of such cells lay from about 1.5 eV under measured ones (SiO₂ and AlN) to about 1 over (Nb₂O₅), so whether a level near an edge is in a real film's gap isn't settled.", "check_against_measurements": "In HSE06, eleven vertical levels in amorphous oxides were 0.9 eV from measured absorption, photoemission and detrapping energies (root mean square), which misses our bar of 0.6, though an absorption also has the attraction that these leave out. The error in a change was 1.2 eV, against 2.1 for predicting none. HSE06's thermodynamic levels in two silicate glasses failed against redox potentials in melts: under 80% of pairs were in order, and changes were worse than predicting none. A melt compensates each charge and these cells don't, and the errors follow the defect's charge, by about 1 eV for each unit.", "definitions": "A level is the Fermi level at which two relaxed charges are equal in energy, whatever barrier lies between them. A vertical level keeps the atoms of its first charge, and has no attraction between electron and hole. Each method's edges are its own highest filled and lowest empty levels of the same cell with nothing added. They can be tail states, and they and the film's own traps can lie on the miscoordinated atoms that a fast quench leaves. U is the level at which a charge gains an electron less that at which it loses one. It is given only at sites where every carrier is on or beside the defect, so its mean needn't be the difference of the mean levels. A carrier counts as spread if under about half of it lies in a sphere of 15 atoms' volume. So small a cell can't hold a shallow, hydrogen-like state. A state with no unpaired electron is spin-restricted. Each method has its own state of each charge, which is the lowest that it found, except that one with a spread carrier has to be 0.7 eV lower to count, and one with a carrier trapped elsewhere 0.5 eV. Charges that weren't tried can be lower, as the film itself can trap further carriers. A bond is any contact within 0.45 Å of the covalent radii's sum that no third atom bridges at over 80°. But two cations, or two anions, that have two N or O neighbours in common count as bonded only if they share a filled orbital near the gap. Formation energies have the Fermi level at the method's own valence edge, and exchange atoms with Cl₂ molecules and O₂ molecules. They leave out what the glass itself gained, where undoing the defect shows a gain. An atom's spin or share is that in its Voronoi cell. Where a state lists contacts between the film's cations, two that have an N or O neighbour in common appear only if they share a filled orbital near the gap. A real bond can be missing from that list.", "charges_tried": ["+1", "0", "−1"], "site": "2 of 6", "place_angstrom": [9.41, 0.89, 8.47], "bonds_of_the_O_that_was_there_in_r2scan": "Sc at 1.99, Sc at 2.25, Sc at 2.26, Sc at 2.28 Å", "the_host_cells_atoms_by_number_of_bonds_in_r2scan": {"O": {"3": 11, "4": 45, "5": 7}, "Sc": {"5": 8, "6": 30, "7": 4}}, "structure_before_relaxing_made_from_the_r2scan_host": {"lattice_angstrom": [[10.679, -0.24, -0.028], [-0.235, 10.701, 0.098], [-0.025, 0.101, 10.913]], "positions_angstrom": {"O1": [5.92, 8.95, 7.25], "O2": [6.5, 0.96, 1.56], "O3": [4.73, 3.15, 10.09], "O4": [3.81, 9.25, 5.46], "O5": [9.81, 4.94, 9.51], "O6": [1.84, 2.61, 9.66], "O7": [7.62, 6.35, 4.8], "O8": [2.94, 4.02, 7.15], "O9": [4.9, 6.62, 2.49], "O10": [10.43, 7.69, 9.77], "O11": [0.27, 3.4, 7.5], "O12": [9.78, 7.19, 1.46], "O13": [8.66, 9.43, 6.65], "O14": [5.4, 3.87, 2.18], "O15": [4.37, 1.11, 4.86], "O16": [0.79, 4.89, 5.34], "O17": [3.0, 8.47, 8.51], "O18": [10.64, 4.6, 1.45], "O19": [6.37, 9.04, 4.39], "O20": [2.04, 5.55, 9.33], "O21": [6.69, 1.15, 6.98], "O22": [1.56, 1.5, 5.84], "O23": [7.28, 8.79, 1.49], "O24": [6.85, 0.42, 9.81], "O25": [7.48, 5.99, 2.14], "O26": [5.34, 8.42, 10.46], "O27": [2.29, 5.14, 2.94], "O28": [6.1, 3.7, 5.0], "O29": [8.24, 4.05, 6.85], "O30": [1.29, 0.36, 8.32], "O31": [7.5, 6.68, 7.44], "O32": [1.8, 9.59, 10.68], "O33": [0.9, 9.57, 5.97], "O34": [2.54, 3.85, 0.85], "O35": [9.06, 3.63, 4.31], "O36": [9.48, 1.37, 5.72], "O37": [9.7, -0.19, 11.23], "O38": [3.92, 1.31, 7.78], "O39": [8.08, 3.59, 1.12], "O40": [8.03, 8.69, 9.21], "O41": [1.45, 1.08, 0.92], "O42": [2.27, 7.43, 3.95], "O43": [7.36, 2.96, 9.67], "O44": [1.53, 10.26, 3.21], "O45": [9.19, 9.48, 3.32], "O46": [4.82, 6.32, 5.17], "O47": [4.97, 6.29, 7.97], "O48": [2.33, 6.69, 6.5], "O49": [10.19, 6.74, 4.07], "O50": [10.32, 6.41, 6.93], "O51": [7.57, 6.5, 10.36], "O52": [10.01, 2.49, 10.49], "O53": [8.98, 1.26, 2.2], "O54": [6.88, 1.05, 4.25], "O55": [2.14, 6.92, 0.93], "O56": [3.67, 1.61, 2.14], "O57": [4.33, 9.41, 2.17], "O58": [0.57, 2.4, 3.29], "O59": [5.45, 3.69, 7.64], "O60": [4.99, 5.65, 10.79], "O61": [4.11, 0.42, 10.58], "O62": [3.42, 3.53, 4.47], "Sc63": [9.56, 3.13, 2.46], "Sc64": [4.39, 2.8, 6.05], "Sc65": [9.19, 6.71, 8.6], "Sc66": [9.34, 5.32, 5.41], "Sc67": [2.61, 10.26, 1.5], "Sc68": [2.02, 2.23, 7.72], "Sc69": [4.03, 4.77, 8.87], "Sc70": [5.4, 2.01, 3.08], "Sc71": [3.97, 7.75, 6.91], "Sc72": [6.36, 5.16, 6.64], "Sc73": [5.76, 1.93, 8.77], "Sc74": [3.26, 2.12, 0.15], "Sc75": [9.01, 8.55, 0.05], "Sc76": [5.55, 10.08, 0.5], "Sc77": [1.72, 7.7, 9.99], "Sc78": [8.94, 5.42, 0.62], "Sc79": [-0.39, 10.89, 6.84], "Sc80": [1.17, 5.24, 7.44], "Sc81": [2.37, 3.09, 2.8], "Sc82": [7.77, 2.39, 5.55], "Sc83": [7.61, 10.4, 8.22], "Sc84": [6.18, 7.11, 0.94], "Sc85": [0.82, 4.22, 10.56], "Sc86": [7.37, 8.13, 5.98], "Sc87": [0.87, 7.71, 5.48], "Sc88": [8.61, 7.55, 3.05], "Sc89": [3.53, 5.56, 1.33], "Sc90": [5.51, 10.53, 5.68], "Sc91": [6.29, 7.58, 8.94], "Sc92": [2.85, 10.33, 9.07], "Sc93": [9.14, 3.12, 8.57], "Sc94": [0.04, 0.42, 2.34], "Sc95": [6.23, 3.95, 0.29], "Sc96": [0.89, 6.57, 2.48], "Sc97": [4.29, 8.16, 3.73], "Sc98": [7.44, 10.43, 3.02], "Sc99": [6.1, 5.31, 3.58], "Sc100": [2.54, -0.04, 4.89], "Sc101": [2.83, 5.45, 4.86], "Sc102": [0.22, 2.91, 5.29], "Sc103": [8.21, 1.5, 0.21], "Sc104": [0.36, 1.0, 10.06], "Cl105": [9.41, 0.89, 8.47]}}, "gap_in_hse06_ev": 5.66, "gap_in_r2scan_ev": 4.41, "levels": [{"charges": "+1/0", "above_valence_edge_in_hse06_ev": 4.86, "below_conduction_edge_in_hse06_ev": 0.8, "above_valence_edge_in_r2scan_ev": 4.02, "notes_on_hse06": ["Here a carrier lies mainly on the film's atoms beyond the defect's first neighbours at charge 0, in a trap that the film has anyway or that the defect made."]}, {"charges": "0/−1", "above_valence_edge_in_hse06_ev": 5.17, "below_conduction_edge_in_hse06_ev": 0.49, "above_valence_edge_in_r2scan_ev": 4.28, "notes_on_hse06": ["Here a carrier lies mainly on the film's atoms beyond the defect's first neighbours at charge 0 and −1, in a trap that the film has anyway or that the defect made."]}], "states_in_hse06": [{"charge": "+1", "unpaired_electrons": 0, "lowest_of_the_charges_tried_at_fermi_levels": "below 4.86 eV", "formation_energy_in_hse06_ev": -0.73, "formation_energy_in_r2scan_ev": 0.03, "correction_included_in_hse06_ev": 0.21, "bonds_of_the_added_Cl": "Sc at 2.44, Sc at 2.65, Sc at 2.80, Sc at 3.01 Å", "unpaired_electrons_tried_in_either_method": [0], "starts": {"HSE06": 3, "r²SCAN": 9}, "largest_force_ev_per_angstrom": 0.018, "relaxed_positions_of_atoms_that_moved_over_0.15_angstrom": {"O1": [5.72, 8.9, 7.3], "O10": [10.36, 7.82, 9.62], "O13": [8.42, 8.9, 6.68], "O21": [6.69, 1.0, 6.95], "O22": [1.86, 1.74, 5.75], "O23": [7.39, 8.81, 1.6], "O30": [1.46, 0.36, 8.52], "O31": [7.39, 6.55, 7.53], "O33": [0.74, 9.6, 5.84], "O36": [9.46, 1.27, 5.43], "O37": [9.86, -0.24, 11.34], "O40": [7.85, 8.53, 9.33], "O41": [1.54, 1.18, 1.01], "O45": [9.18, 9.59, 3.67], "O46": [5.05, 6.54, 5.28], "O47": [4.86, 6.17, 7.97], "O51": [7.27, 6.15, 10.55], "O59": [5.37, 3.57, 7.54], "O60": [4.82, 5.73, 10.72], "O62": [3.59, 3.64, 4.37], "Sc64": [4.15, 2.73, 6.06], "Sc65": [9.14, 7.45, 8.09], "Sc68": [1.91, 2.12, 7.76], "Sc69": [3.88, 4.7, 8.89], "Sc72": [6.35, 5.0, 6.66], "Sc79": [-1.07, 10.32, 5.65], "Sc83": [7.15, 10.06, 8.25], "Sc84": [6.18, 7.18, 1.1], "Sc86": [6.85, 7.81, 5.88], "Sc91": [6.16, 7.16, 9.16], "Sc93": [9.13, 3.41, 8.64], "Sc95": [6.28, 4.13, 0.19], "Sc104": [0.55, 0.96, 10.2], "Cl105": [9.44, 0.66, 8.22]}}, {"charge": "0", "unpaired_electrons": 1, "carriers": "some trapped elsewhere in the film", "lowest_of_the_charges_tried_at_fermi_levels": "above 4.86 eV and below 5.17 eV", "formation_energy_in_hse06_ev": 4.13, "formation_energy_in_r2scan_ev": 4.05, "bonds_of_the_added_Cl": "Sc at 2.46, Sc at 2.56, Sc at 2.61, Sc at 2.62, Sc at 2.98 Å", "shortest_new_or_shortened_unbridged_contacts_between_the_films_cations": ["Sc86–Sc88 at 3.03 Å"], "atoms_with_most_spin": [{"atom": "Sc86", "spin": 0.37, "from_the_added_atom_angstrom": 4.8, "bonds": "O at 2.05, O at 2.08, O at 2.11, O at 2.17, O at 2.19, Sc at 3.03 Å"}, {"atom": "Sc88", "spin": 0.28, "from_the_added_atom_angstrom": 6.7, "bonds": "O at 2.02, O at 2.06, O at 2.09, O at 2.16, O at 2.45, O at 2.64, O at 2.75, Sc at 3.03 Å"}], "other_minima": [{"uncorrected_energy_over_this_in_hse06_ev": 0.15, "unpaired_electrons": 1}, {"uncorrected_energy_over_this_in_hse06_ev": 0.18, "unpaired_electrons": 1}], "unpaired_electrons_tried_in_either_method": [1], "starts": {"HSE06": 5, "r²SCAN": 13}, "largest_force_ev_per_angstrom": 0.008, "relaxed_positions_of_atoms_that_moved_over_0.15_angstrom": {"O5": [9.77, 5.18, 9.65], "O7": [7.43, 6.04, 5.07], "O10": [10.47, 7.95, 9.71], "O13": [8.79, 9.03, 7.11], "O19": [6.68, 9.01, 4.41], "O21": [6.65, 0.96, 6.97], "O25": [7.47, 6.15, 2.39], "O31": [7.46, 6.53, 7.67], "O35": [9.06, 3.49, 4.4], "O36": [9.5, 1.14, 5.67], "O40": [7.86, 8.45, 9.52], "O41": [1.55, 1.17, 0.99], "O42": [2.13, 7.44, 3.87], "O45": [9.34, 9.58, 3.24], "O46": [4.65, 6.36, 5.02], "O47": [4.89, 6.18, 7.86], "O49": [10.15, 6.55, 4.01], "O51": [7.19, 6.08, 10.66], "O60": [4.76, 5.67, 10.56], "Sc65": [9.23, 7.26, 8.37], "Sc72": [6.44, 5.04, 6.69], "Sc75": [9.13, 8.67, 0.16], "Sc79": [-0.35, 10.68, 6.79], "Sc82": [7.77, 2.24, 5.62], "Sc83": [7.21, 9.96, 8.31], "Sc84": [6.23, 7.24, 1.15], "Sc86": [7.41, 7.91, 5.97], "Sc88": [8.62, 7.69, 3.21], "Sc90": [5.57, 10.41, 5.59], "Sc91": [6.13, 7.1, 9.22], "Sc93": [9.09, 3.55, 8.71], "Sc95": [6.26, 4.1, 0.22], "Sc97": [4.07, 8.04, 3.69], "Sc104": [0.51, 1.11, 10.21], "Cl105": [9.21, 0.95, 8.46]}}, {"charge": "−1", "unpaired_electrons": 2, "carriers": "some trapped elsewhere in the film", "lowest_of_the_charges_tried_at_fermi_levels": "above 5.17 eV", "formation_energy_in_hse06_ev": 9.3, "formation_energy_in_r2scan_ev": 8.33, "correction_included_in_hse06_ev": 0.0, "bonds_of_the_added_Cl": "Sc at 2.47, Sc at 2.56, Sc at 2.62, Sc at 2.62, Sc at 2.98 Å", "atoms_with_most_spin": [{"atom": "Sc86", "spin": 0.36, "from_the_added_atom_angstrom": 4.8, "bonds": "O at 2.05, O at 2.08, O at 2.11, O at 2.15, O at 2.15 Å"}, {"atom": "Sc88", "spin": 0.29, "from_the_added_atom_angstrom": 6.6, "bonds": "O at 2.03, O at 2.06, O at 2.07, O at 2.17, O at 2.45, O at 2.58, O at 2.81 Å"}, {"atom": "Sc91", "spin": 0.2, "from_the_added_atom_angstrom": 5.5, "bonds": "O at 2.05, O at 2.06, O at 2.07, O at 2.10, O at 2.31, O at 2.33 Å"}, {"atom": "Sc95", "spin": 0.16, "from_the_added_atom_angstrom": 5.1, "bonds": "O at 2.07, O at 2.14, O at 2.14, O at 2.16, O at 2.18, O at 2.19 Å"}], "other_minima": [{"uncorrected_energy_over_this_in_hse06_ev": 0.06, "unpaired_electrons": 0}, {"uncorrected_energy_over_this_in_hse06_ev": 0.18, "unpaired_electrons": 2}, {"uncorrected_energy_over_this_in_hse06_ev": 0.27, "unpaired_electrons": 0}], "unpaired_electrons_tried_in_either_method": [0, 2], "starts": {"HSE06": 5, "r²SCAN": 17}, "largest_force_ev_per_angstrom": 0.017, "relaxed_positions_of_atoms_that_moved_over_0.15_angstrom": {"O5": [9.76, 5.18, 9.67], "O7": [7.41, 6.03, 5.11], "O10": [10.5, 7.94, 9.73], "O13": [8.81, 9.03, 7.1], "O19": [6.73, 9.01, 4.39], "O21": [6.65, 0.95, 6.95], "O25": [7.47, 6.17, 2.43], "O28": [6.06, 3.54, 4.91], "O31": [7.49, 6.57, 7.67], "O35": [9.05, 3.49, 4.4], "O36": [9.49, 1.15, 5.67], "O37": [9.8, -0.06, 11.26], "O40": [7.9, 8.45, 9.52], "O41": [1.55, 1.19, 0.99], "O42": [2.1, 7.47, 3.86], "O45": [9.35, 9.59, 3.24], "O46": [4.6, 6.39, 4.97], "O47": [4.87, 6.21, 7.77], "O49": [10.13, 6.54, 4.01], "O51": [7.23, 6.13, 10.71], "O59": [5.42, 3.53, 7.55], "O60": [4.72, 5.75, 10.58], "Sc65": [9.25, 7.28, 8.39], "Sc72": [6.47, 5.04, 6.78], "Sc75": [9.15, 8.67, 0.17], "Sc79": [-0.35, 10.69, 6.79], "Sc82": [7.76, 2.24, 5.61], "Sc83": [7.2, 9.92, 8.32], "Sc84": [6.23, 7.25, 1.14], "Sc86": [7.41, 7.91, 5.98], "Sc88": [8.62, 7.7, 3.22], "Sc90": [5.58, 10.41, 5.56], "Sc91": [6.13, 7.0, 9.21], "Sc93": [9.1, 3.55, 8.71], "Sc95": [6.28, 4.15, 0.1], "Sc97": [4.03, 8.03, 3.66], "Sc104": [0.51, 1.13, 10.2], "Cl105": [9.2, 0.94, 8.47]}}]}